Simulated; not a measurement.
{"formula": "BaMn2Al9", "space_group": "P6/mmm", "property": "relaxed structure and formation energy", "method": {"name": "r²SCAN", "program": "dft", "known_error": "On magnetic metals in our tests, it missed measured formation enthalpies by 0.08 eV per atom and volumes by 2% on average. Its competing phases and elements may have used any of our builds. Put on one zero, their energies agreed within 0.13 meV per atom in nine of ten, but about one magnetic run in fifty ended in another state."}, "notes": ["A learned potential took the relaxation's first steps, and DFT finished it. No distortion of lower symmetry was looked for, except any that an order of spins or orbitals brings, so the crystal may be unstable against one.", "The hull is built from a list of measured and predicted phases of these elements, in the same method. Most of those were relaxed by a learned potential and then loosely by DFT, which in a few left the potential's cell as it was.", "In our tests the cohesive energies of 22 transition metals missed by 0.4 eV per atom on average, and a compound carries its elements' errors in proportion.", "The states at the Fermi level are averaged over about 0.1 eV.", "A label such as Al1 counts that element's sites, in the structure's order.", "The formation energy is relative to bcc Ba, antiferromagnetic δ-Mn (lower in r²SCAN than its usual form) and fcc Al.", "Our list of phases has no other structure of this formula, so none was compared.", "r²SCAN can give a metal moments that are too large, or that the real one lacks, and can choose the wrong order."], "structure": {"cell": {"a": 8.122, "c": 3.941}, "sites": [["Ba", "1a", 0, 0, 0], ["Mn", "2c", "1/3", "2/3", 0], ["Al", "3f", 0.5, 0, 0], ["Al", "6m", 0.216, 0.432, 0.5]], "relaxed_in": "r²SCAN", "before_relaxation": {"source": "a calculated one from the Alexandria database", "space_group": "P6/mmm", "cell": {"a": 8.158, "c": 3.916}, "sites": [["Ba", "1a", 0, 0, 0], ["Mn", "2c", "1/3", "2/3", 0], ["Al", "3f", 0.5, 0, 0], ["Al", "6m", 0.2145, 0.429, 0.5]]}}, "values": {"formation_energy_eV_per_atom": -0.218, "energy_above_hull_meV_per_atom": 38, "cohesive_energy_eV_per_atom": 3.62, "band_gap_eV": 0.0, "states_at_fermi_level_per_eV_per_atom": 0.26, "unenhanced_sommerfeld_coefficient_mJ_per_K2_per_mol_of_atoms": 0.61, "density_g_per_cm3": 3.61, "volume_Å3_per_atom": 18.76, "magnetic_order": "ferromagnetic", "kind_of_order_is_decided_in_this_method": true, "net_moment_μB_per_formula_unit": 3.8, "dimensions_of_bonding": 3, "is_polar": false, "nearest_neighbours_Å": {"Mn–Al": 2.34, "Ba–Al": 3.62}, "neighbours": {"Ba": "12 Al at 3.62 Å and 2 Ba at 3.94 Å", "Mn": "9 Al (3 at 2.34 and 6 at 2.57 Å) [tricapped trigonal prism]", "Al1": "2 Mn at 2.34 Å (180° apart) and 8 Al at 2.87 Å", "Al2": "2 Mn at 2.57 Å (100° apart), 8 Al (2 at 2.86, 4 at 2.87 and 2 at 3.04 Å) and 2 Ba at 3.62 Å"}, "shortest_distances_of_other_pairs_Å": {"Mn–Mn": 3.94}, "lowest_mixture_of_other_formulas": [{"formula": "BaAl4", "space_group": "I4/mmm", "share_of_atoms": 0.417, "formation_energy_eV_per_atom": -0.28, "structure_is_from": "the Materials Project"}, {"formula": "Mn3Al10", "space_group": "P6_3/mmc", "share_of_atoms": 0.361, "formation_energy_eV_per_atom": -0.214, "structure_is_from": "the Materials Project"}, {"formula": "Mn3Al5", "space_group": "I4/mmm", "share_of_atoms": 0.222, "formation_energy_eV_per_atom": -0.283, "structure_is_from": "Alexandria"}], "energy_above_that_mixture_meV_per_atom": 38}, "notes_on_the_results": {"notes": ["The relaxed crystal is itself among the listed phases, one built by analogy with a form of BaFe₂Al₉."]}, "run_times": {"relaxation_and_ground_state": ["The learned potential PET-OMat, first guess at the structure, which DFT may not use (12 atoms): 8 s on 4 vCPUs (AMD EPYC).", "r²SCAN single point, 7 runs (12 atoms): from 10 s (54 k-points, spin-polarised) to 21 s (250 k-points, spin-polarised, light settings) on 4 vCPUs (AMD EPYC), summing to 1.8 min.", "r²SCAN single point, 12 runs (spin-polarised): from 5 s (24 atoms, 5×5×5 k-mesh, light settings) to 22 s (24 atoms, 180 k-points, light settings) on 16 vCPUs (AMD EPYC), summing to 2.5 min.", "r²SCAN relaxation, 3 runs (12 atoms, spin-polarised): from 12 s to 19 s (both of those: 468 k-points, 4 steps) on 16 vCPUs (AMD EPYC), summing to 44 s.", "r²SCAN single point with band energies (12 atoms, 468 k-points, bands at 108 k-points, spin-polarised): 13 s on 16 vCPUs (AMD EPYC).", "Together these used 62 vCPU-minutes."]}}